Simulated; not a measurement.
{"material": "amorphous Hf₉₀La₁₀ oxide", "family": "amorphous high-κ oxides", "design": {"base": "Hf", "second": "La", "second_percent": 10, "third": null, "third_percent": 0, "fourth": null, "fourth_percent": 0, "nitrogen": 0}, "nominal_atomic_percent": {"Hf": 30.51, "La": 3.39, "O": 66.1}, "method": "One cell of this glass, which learned potentials quenched from the melt and DFT then relaxed. One cell's values scatter about the glass's. Springs kept the hot anions from pairing. So fast a quench leaves more disorder than a real glass has, and the composition may really crystallise or unmix. VASP then calculated the cells in r²SCAN+rVV10 at one k-point, without spin. A learned potential proposes how the ions follow a strain or a field, and directions in which it slides are pinned. That can leave one cell's modulus a fifth too high. The moduli are Voigt's averages, an upper bound. Neighbours are counted within 1.32 times the cation's usual distance to its three nearest anions, and their means are over the cations. The mean bond length averages each kind of bond's median. The formation energy is from the elements' crystals and molecules, with no correction. The electrons' responses are plain r²SCAN's. The spectrum is of independent electrons on a finer mesh, with the empty bands raised by HSE06's shift. Tauc's line is fitted where α is 30,000 to 200,000 per cm, and no gap is given where it ends well below the cells' lowest transitions. The index is at 633 nm, from ε∞ in a finite field, with that spectrum's dispersion.", "check_against_measurements": {"summary": "Against measurements on dense films and bulk glasses of oxides and oxynitrides, this method's mean error, and its root-mean-square error in a change, were: density 1% low and 5% (45 cases); Young's modulus 18% low and 21% (29 cases); index 1% high and 3% (34 cases); dielectric constant κ 3% low and 37% (76 cases); Tauc gap 13% low and 23% (31 cases, and 1 with no value). Over amorphous materials of all sorts, they were 1% high and 2% for 50 bond lengths, and 1% high and 13% for 53 coordination numbers. No formation energy or thermal conductivity was compared.", "properties": {"density": {"bar": "met", "least_change_taken_as_resolved": "12%"}, "Young's modulus": {"bar": "missed, with an error in a change of 21% (23% among films), against a bar of 11% and 64% for predicting no change", "least_change_taken_as_resolved": "26%"}, "refractive index": {"bar": "missed, with an error in a change of 4.1% among films, against a bar of 3.5% and 19% for predicting no change", "least_change_taken_as_resolved": "7%"}, "dielectric constant κ": {"bar": "missed, with an error in a change of 37% (45% among films), against a bar of 15% and 90% for predicting no change", "least_change_taken_as_resolved": "57%"}, "Tauc gap": {"bar": "missed, with an error in a change of 23%, against a bar of 9% and 39% for predicting no change", "least_change_taken_as_resolved": "26%"}, "mean bond length": {"bar": "missed, with an error in a change of 2.7% among films, against a bar of 2% and 22% for predicting no change", "least_change_taken_as_resolved": "4%"}, "mean coordination number": {"bar": "missed, with an error in a change of 13% (15% among films), against a bar of 10% and 69% for predicting no change", "least_change_taken_as_resolved": "17%"}}}, "atoms_in_the_cell": {"Hf": 30, "La": 4, "O": 66}, "density_g_per_cm3": 8.967, "youngs_modulus_gpa": 147.367, "mean_coordination": 6.559, "mean_bond_length_angstrom": 2.16, "formation_energy_ev_per_atom": -3.745, "static_dielectric_constant": 19.019, "refractive_index": 2.081, "tauc_gap_ev": 5.518, "bulk_modulus_gpa": 139.286, "shear_modulus_gpa": 55.666, "electronic_dielectric_constant": 4.207, "hse06_gap_between_levels_at_gamma_ev": 5.476, "failures": [], "structure_from_the_learned_potential": {"cubic_cell_side_angstrom": 10.94, "positions_angstrom": {"Hf": [[2.725, 3.649, 5.235], [3.9, 6.389, 10.65], [4.568, 4.618, 2.538], [6.435, 7.387, 4.207], [1.135, 10.118, 4.494], [6.61, 1.32, 2.476], [9.728, 5.368, 7.686], [0.428, 10.771, 0.789], [10.425, 2.273, 2.733], [8.984, 5.76, 1.985], [1.709, 0.291, 8.143], [3.435, 8.501, 7.509], [6.81, 0.051, 9.792], [7.965, 8.742, 0.845], [10.726, 5.055, 4.775], [1.788, 3.415, 8.37], [3.345, 9.683, 10.686], [0.435, 7.821, 10.041], [4.28, 2.272, 10.229], [4.506, 9.093, 2.587], [9.744, 2.908, 10.407], [5.031, 5.214, 6.966], [0.257, 7.982, 2.218], [7.577, 2.286, 7.893], [2.975, 7.143, 4.658], [3.223, 1.219, 2.642], [0.042, 2.0, 6.166], [1.307, 4.881, 0.368], [10.843, 8.457, 6.834], [7.258, 8.132, 7.38]], "La": [[7.352, 3.698, 4.716], [5.123, 10.82, 5.723], [8.71, 10.673, 5.068], [7.016, 5.102, 10.0]], "O": [[3.241, 3.166, 3.286], [4.956, 5.8, 8.96], [4.564, 8.666, 4.561], [5.403, 8.88, 7.372], [7.489, 5.912, 3.346], [0.462, 10.802, 6.542], [2.051, 8.355, 3.31], [6.47, 8.605, 2.441], [3.007, 1.803, 8.756], [5.123, 0.057, 3.078], [1.94, 6.407, 9.987], [1.28, 9.035, 8.454], [8.57, 1.464, 2.952], [1.936, 5.432, 4.73], [6.174, 3.307, 2.694], [0.14, 3.553, 1.199], [4.664, 4.389, 4.998], [2.845, 3.858, 10.221], [10.428, 8.987, 4.89], [1.948, 8.577, 5.877], [3.704, 6.789, 6.506], [10.749, 6.245, 3.176], [0.169, 9.976, 2.606], [6.633, 0.514, 7.736], [10.763, 0.888, 4.383], [4.531, 1.971, 1.236], [2.865, 5.489, 1.477], [8.646, 4.164, 0.562], [7.308, 9.088, 9.715], [6.367, 6.536, 6.05], [6.684, 1.264, 4.619], [7.835, 6.777, 0.504], [1.777, 0.028, 10.205], [3.697, 8.168, 9.426], [3.348, 10.492, 7.288], [10.057, 1.297, 0.719], [0.337, 1.848, 8.38], [6.429, 3.714, 7.041], [0.642, 3.185, 4.445], [8.983, 9.166, 7.19], [9.152, 7.978, 2.316], [7.179, 8.915, 5.319], [5.244, 5.156, 0.7], [10.825, 6.491, 0.664], [1.517, 8.747, 0.589], [8.766, 3.825, 8.735], [7.935, 6.386, 8.144], [7.152, 10.856, 0.906], [8.389, 1.418, 9.598], [0.238, 4.26, 9.567], [4.753, 0.125, 10.124], [2.862, 0.267, 4.393], [10.374, 7.122, 8.527], [10.0, 9.211, 0.118], [9.435, 4.058, 3.311], [3.225, 10.369, 1.606], [4.286, 8.093, 0.826], [10.743, 6.582, 6.167], [3.212, 4.274, 7.195], [8.926, 1.891, 6.395], [6.051, 2.662, 9.566], [9.01, 4.796, 5.888], [2.078, 2.083, 6.432], [4.606, 6.52, 3.387], [1.328, 1.292, 2.044], [0.348, 4.05, 6.87]]}}, "structure_relaxed_by_dft": {"cubic_cell_side_angstrom": 10.886, "positions_angstrom": {"Hf": [[2.706, 3.606, 5.208], [3.873, 6.332, 10.574], [4.548, 4.605, 2.54], [6.398, 7.365, 4.182], [1.132, 10.087, 4.467], [6.558, 1.307, 2.461], [9.693, 5.354, 7.653], [0.449, 10.713, 0.791], [10.368, 2.246, 2.704], [8.937, 5.717, 1.971], [1.698, 0.315, 8.104], [3.402, 8.457, 7.473], [6.781, 0.041, 9.728], [7.893, 8.689, 0.855], [10.686, 5.025, 4.755], [1.785, 3.43, 8.334], [3.343, 9.632, 10.619], [0.403, 7.803, 9.999], [4.279, 2.288, 10.182], [4.405, 9.013, 2.588], [9.731, 2.866, 10.314], [5.016, 5.191, 6.924], [0.242, 7.955, 2.223], [7.549, 2.266, 7.84], [2.953, 7.104, 4.654], [3.22, 1.207, 2.633], [0.03, 1.988, 6.137], [1.287, 4.887, 0.378], [10.795, 8.427, 6.804], [7.223, 8.104, 7.371]], "La": [[7.316, 3.684, 4.689], [5.105, 10.742, 5.703], [8.665, 10.62, 5.019], [6.996, 5.053, 9.957]], "O": [[3.233, 3.142, 3.267], [4.95, 5.756, 8.902], [4.531, 8.612, 4.583], [5.362, 8.823, 7.349], [7.429, 5.867, 3.323], [0.437, 10.749, 6.511], [2.086, 8.333, 3.272], [6.405, 8.558, 2.428], [2.978, 1.82, 8.751], [5.074, 0.028, 3.042], [1.909, 6.398, 9.946], [1.274, 9.001, 8.418], [8.528, 1.421, 2.931], [1.936, 5.388, 4.69], [6.156, 3.289, 2.66], [0.163, 3.504, 1.169], [4.652, 4.372, 4.943], [2.868, 3.911, 10.159], [10.394, 8.92, 4.843], [1.94, 8.551, 5.845], [3.654, 6.732, 6.496], [10.693, 6.221, 3.167], [0.151, 9.939, 2.606], [6.625, 0.482, 7.666], [10.718, 0.881, 4.36], [4.532, 1.957, 1.23], [2.845, 5.447, 1.497], [8.627, 4.117, 0.551], [7.254, 9.011, 9.631], [6.329, 6.513, 6.023], [6.623, 1.275, 4.576], [7.792, 6.726, 0.505], [1.782, 0.036, 10.152], [3.682, 8.106, 9.377], [3.337, 10.453, 7.288], [10.008, 1.275, 0.709], [0.303, 1.866, 8.377], [6.387, 3.681, 7.002], [0.654, 3.152, 4.425], [8.943, 9.138, 7.148], [9.082, 7.95, 2.32], [7.126, 8.898, 5.306], [5.22, 5.119, 0.692], [10.744, 6.461, 0.672], [1.499, 8.711, 0.592], [8.736, 3.789, 8.676], [7.901, 6.345, 8.105], [7.111, 10.775, 0.886], [8.364, 1.384, 9.536], [0.237, 4.288, 9.505], [4.735, 0.14, 10.068], [2.857, 0.295, 4.4], [10.307, 7.111, 8.478], [9.941, 9.157, 0.135], [9.404, 4.027, 3.288], [3.17, 10.32, 1.588], [4.249, 8.038, 0.821], [10.735, 6.547, 6.148], [3.204, 4.245, 7.14], [8.874, 1.902, 6.319], [6.058, 2.632, 9.515], [8.973, 4.802, 5.854], [2.062, 2.055, 6.448], [4.573, 6.518, 3.37], [1.325, 1.284, 2.045], [0.363, 4.032, 6.817]]}}, "run_times": ["melt and quench on the learned potential PET-MAD-S 1.6, 3 runs (100 atoms): 3,372 to 4,160 s each on 4 vCPUs (Intel Xeon).", "r²SCAN+rVV10 relaxation in VASP, 6 runs (98 to 103 atoms): 392 to 851 s each on 16 vCPUs (AMD EPYC, Intel Xeon).", "r²SCAN response to a field in VASP, 4 runs (98 to 100 atoms): 1,758 to 3,308 s each on 16 vCPUs (AMD EPYC).", "r²SCAN+rVV10 force constants in VASP, 4 runs (98 to 100 atoms): 791 to 1,773 s each on 16 vCPUs (AMD EPYC, Intel Xeon).", "r²SCAN+rVV10 elastic constants in VASP, 6 runs (98 to 103 atoms): 1,070 to 2,668 s each on 16 vCPUs (AMD EPYC, Intel Xeon).", "HSE06 levels in VASP, 4 runs (98 to 100 atoms): 234 to 376 s each on 16 vCPUs (AMD EPYC, Intel Xeon).", "r²SCAN optical spectrum in VASP, 4 runs (98 to 100 atoms): 678 to 1,251 s each on 16 vCPUs (AMD EPYC, Intel Xeon).", "melt and quench on the learned potential PET-MAD-S 1.6 (with VASP's single points, to correct its pressure), 3 runs (98 to 103 atoms): 6,400 to 6,987 s each on 4 vCPUs (AMD EPYC)."]}